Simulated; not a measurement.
{"formula": "LaSb", "space_group": "Fm-3m", "property": "electron–phonon coupling and superconductivity", "method": {"name": "Harmonic phonons and their coupling to the electrons by linear response in PBEsol, with spin–orbit coupling, and then the isotropic Eliashberg equations, with an assumed μ* of 0.13, the conventional value (arXiv:cond-mat/9604124), which we take at the phonons' root mean square energy", "program": "our DFT code", "known_error": "In our tests on 11 heavy superconductors it gave 0.4 to 3.4 times the measured transition temperatures, and typically 0.8 times."}, "notes": ["The mesh of phonons stands for a supercell 14 Å wide. The electrons' smearing of 0.4 eV, with which the phonons were calculated, can hide a weak charge-density wave. For the sums over the Fermi surface, the phonons and their coupling were interpolated onto a much denser mesh.", "A transition temperature of zero means that none was found down to 0.1 K.", "It's in PBEsol since our DFT code's linear response in r²SCAN doesn't take spin–orbit coupling."], "caution": "Some of these results are doubtful; see the notes after them.", "structure": {"cell": {"a": 6.532}, "sites": [["La", "4a", 0, 0, 0], ["Sb", "4b", 0.5, 0.5, 0.5]], "relaxed_in": "r²SCAN+rVV10", "starting_structure": "a measured one from the Crystallography Open Database"}, "values": {"electron_phonon_coupling_lambda": 0.09, "lambda_by_the_element_that_moves": {"La": 0.04, "Sb": 0.05}, "three_lowest_branches_share_of_lambda_percent": 34, "most_strongly_coupled_share_of_the_zone_that_gives_half_of_lambda_percent": 7, "superconducting_temperature_K": 0.0, "superconducting_temperature_at_other_mu_star_K": {"0.10": 0, "0.16": 0}, "superconducting_temperature_anisotropic_K": 0.0, "sommerfeld_coefficient_with_phonon_enhancement_mJ_per_K2_per_mol_of_formula_units": 0.77, "states_of_both_spins_at_fermi_level_per_eV_per_atom": 0.15, "plasma_energy_eV": 1.6, "root_mean_square_fermi_speed_1e6_m_per_s": 0.47, "coupling_weighted_logarithmic_mean_phonon_energy_meV": 13, "coupling_weighted_root_mean_square_phonon_energy_meV": 14, "lambda_times_mean_square_phonon_energy_meV2": 19, "phonon_energy_below_which_half_of_lambda_lies_meV": 16, "highest_phonon_energy_meV": 19}, "measured": ["Measured: Sommerfeld coefficient 0.4 mJ/(K²·mol of atoms) (NaCl type)."], "ground_state": {"method": "r²SCAN+rVV10", "program": "our DFT code", "energy_above_hull_meV_per_atom": 0, "magnetic_order": "none"}, "repeats": [{"of": "Eliashberg theory", "report": ["Superconductivity: ABINIT couldn't repeat it. The repeat isn't set up for spin–orbit coupling."]}], "notes_on_the_results": {"notes": ["The values aren't for the structure given, but for the one to which it relaxes again in PBEsol without dispersion forces or spin–orbit coupling, where its volume is 3.6% smaller.", "With an eighth of the points on the mesh for the Fermi surface, λ comes out 6% lower. That is usually mostly the coarser mesh's own error, and no error bar. The full mesh's density of states is within 3% of the converged one. The phonons' own mesh wasn't refined. The phonons were calculated directly at none of the wavevectors that would double the primitive cell, so an instability there could be missed.", "The remaining notes are on the crystal's structure and ground state.", "Spin–orbit coupling takes the ground state's density of states at the Fermi level from 0.07 to 0.10 per eV per atom."]}, "run_times": {"this_property": ["Our DFT code, PBEsol single point (2 atoms, 5×5×5 k-mesh): 4 s on 4 vCPUs (AMD EPYC).", "Our DFT code, PBEsol relaxation, 2 runs (2 atoms): 7 s (11×11×11 k-mesh, 4 steps) and 7 s (15×15×15 k-mesh, 3 steps) on 4 vCPUs (AMD EPYC).", "Our DFT code, PBEsol+SOC DFPT electron–phonon coupling with its ground state, Boltzmann resistivity and Eliashberg equations (2 atoms, 9×9×9 k-mesh, 3×3×3 q-mesh, 26×26×26 fine k- and q-mesh): 7.3 min on 16 vCPUs (AMD EPYC).", "Together these used 2.0 vCPU-hours."]}}